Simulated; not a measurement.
{"formula": "HgGa2Br8", "space_group": "C2/m", "property": "electric field gradients and quadrupole couplings", "method": {"name": "r²SCAN+rVV10", "program": "dft", "known_error": "These runs use's own PAW data, which differ from the ground state's."}, "notes": ["The gradients are for atoms at rest. Vzz is the tensor's principal value of largest size. A coupling is the size of eQVzz/h, for the isotope's tabulated quadrupole moment Q (Stone, IAEA, INDC(NDS)-0833, 2021). A site's number counts its element's sites in the structure's order.", "Spin–orbit coupling is left out, which can move the gradients at and beside Hg. In our tests it moved some heavy elements' by next to nothing, and Bi's in Bi₂Se₃ by over half.", "We haven't compared a gradient at Hg with measurement, so the known error doesn't cover it.", "The remaining notes are on the crystal's structure and ground state.", "The gap of a halide in r²SCAN+rVV10 is typically 25 to 35% too narrow, by our tests."], "caution": "Some of these results are doubtful; see the notes after them.", "values": {"sites": {"Hg": {"Vzz_1e21_V_per_m2": 9.2, "asymmetry": 0.62, "Vzz_axis": "towards a neighbouring Br", "isotope": "201Hg", "quadrupole_coupling_size_MHz": 86.1, "highest_NQR_line_MHz": 45.8}, "Ga": {"Vzz_1e21_V_per_m2": -3.96, "asymmetry": 0.81, "isotope": "69Ga", "quadrupole_coupling_size_MHz": 16.4, "highest_NQR_line_MHz": 9.05}, "Br1": {"Vzz_1e21_V_per_m2": 37.5, "asymmetry": 0.51, "isotope": "79Br", "quadrupole_coupling_size_MHz": 280, "highest_NQR_line_MHz": 146}, "Br2": {"Vzz_1e21_V_per_m2": 45.3, "asymmetry": 0.0, "isotope": "79Br", "quadrupole_coupling_size_MHz": 338, "highest_NQR_line_MHz": 169}, "Br3": {"Vzz_1e21_V_per_m2": -32.7, "asymmetry": 0.76, "isotope": "79Br", "quadrupole_coupling_size_MHz": 244, "highest_NQR_line_MHz": 133}}}, "structure": {"cell": {"a": 13.655, "b": 7.965, "c": 6.429, "beta": 93.17}, "sites": [["Hg", "2a", 0, 0, 0], ["Ga", "4i", 0.181, 0, 0.6232], ["Br", "4i", 0.1808, 0, 0.259], ["Br", "4i", 0.3408, 0, 0.751], ["Br", "8j", 0.0898, 0.2312, 0.7458]], "relaxed_in": "r²SCAN+rVV10", "starting_structure": "a calculated one from the Alexandria database"}, "ground_state": {"method": "r²SCAN+rVV10", "program": "dft", "energy_above_hull_meV_per_atom": 8, "magnetic_order": "none"}, "notes_on_the_results": {"notes": ["Where the asymmetry is near 1, Vzz's sign and axis say little.", "The remaining notes are on the crystal's structure and ground state.", "The crystal's relaxation moved far from the starting structure.", "The crystal lies 8 meV per atom above another structure of this formula, one from Alexandria in space group C2/c."]}, "run_times": {"this_property": ["r²SCAN+rVV10 single point with electric field gradients (11 atoms, 120 k-points): 20 s on 4 vCPUs (Intel Xeon)."]}}